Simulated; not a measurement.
{"formula": "La2RhIn6Sn2", "space_group": "P4/mmm", "property": "optical response and colour of a metal", "method": {"name": "r²SCAN", "program": "dft", "known_error": "In our tests on 21 metals, its reflectance near 633 nm missed the measured one by 4 percentage points in the median, but by 19 to 28 in copper, TiN and AuAl₂, and in an earlier test by 38 in VN."}, "notes": ["The spectrum is that of independent particles, without local fields or spin–orbit coupling. The free electrons' damping isn't calculated, but taken as 0.1 eV. The transitions between bands are smeared by 0.1 eV, and their lifetimes, which would smooth peaks and dips, are left out.", "A reflectance is a flat surface's at normal incidence, and the colour is that of its mirror reflection in daylight. They and ε are means over polarisations. The film is free-standing and has that mean ε, and the sunlight is AM1.5G. The sphere is far smaller than the wavelength, and a value for a range is a mean over photon energy.", "r²SCAN misplaces the f levels of La, so the transitions from or to them are unreliable.", "The lowest plasmon is taken as the first energy at which ε₁ rises through zero with an ε₂ under 2, or under 5 if that zero is sharp. The strongest peak of energy loss can lie far higher. Over 8 eV ε₁ often grazes zero, so the plasmon can be many eV wide, and another zero could have counted. Its energy hasn't been tested against measurement."], "structure": {"cell": {"a": 4.717, "c": 12.569}, "sites": [["La", "2g", 0, 0, 0.305], ["Rh", "1a", 0, 0, 0], ["In", "2e", 0, 0.5, 0.5], ["In", "4i", 0, 0.5, 0.1164], ["Sn", "2h", 0.5, 0.5, 0.3047]], "relaxed_in": "r²SCAN", "starting_structure": "a calculated one, made by putting other elements into a structure from the Materials Project or the Crystallography Open Database and relaxing it with the learned potential PET-OMat"}, "values": {"unscreened_plasma_energy_of_free_electrons_eV": 4.36, "least_unscreened_plasma_energy_over_polarisations_eV": 3.35, "polarisation_of_plasmon_and_onset": "across c", "lowest_plasmon_eV": 12.5, "interband_onset_eV": null, "reflectance_percent": {"450 nm": 61, "550 nm": 63, "633 nm": 64, "650 nm": 65}, "permittivity_at_633_nm": {"ε1": -10, "ε2": 22}, "interband_ε2": {"0.5 eV": 90, "0.75 eV": 53, "1 eV": 44, "1.25 eV": 36, "1.5 eV": 29, "2 eV": 21, "3 eV": 11, "5 eV": 6.8}, "plasmonic_quality_−ε1/ε2_at_633_nm": 0.46, "colour_CIELAB": {"L*": 83, "a*": -1, "b*": 1, "C*": 2}, "sunlight_absorbed_by_an_opaque_piece_percent": 33, "daylight_through_a_10_nm_film_percent": 21, "width_of_hyperbolic_range_eV": 0.0, "absorption_of_a_small_sphere_in_water_um2_per_um3": {"400 to 700 nm": 16, "700 to 1350 nm": 4.0}, "mean_interband_ε2_from_800_to_2500_nm": 46}, "ground_state": {"method": "r²SCAN", "program": "dft", "energy_above_hull_meV_per_atom": 2, "magnetic_order": "none"}, "notes_on_the_results": {"notes": ["The free electrons' plasma energy is 4.36 eV (4.8 across c and 3.3 along c). The plasmon is given for light polarised across c, where the crystal conducts best. With the transitions between bands, the lowest plasmon lies at 12.50 eV, where that polarisation's ε₁ rises through zero and ε₂, with the free electrons' part, is 0.36.", "For light polarised across c, the ε₂ of the transitions between bands is already over 1 at 0.3 eV, the lowest energy that is looked at, so no onset is given. A clear window, in which it stays under 1 just above the plasmon, is looked for only where the plasmon lies under 5 eV.", "At 633 nm, depending on the polarisation, it reflects 61% across c and 70% along c, a contrast of 9 points.", "The absorption of a small sphere of it in water has no strong, clear peak between 0.5 and 5 eV, but rises to 79 μm² per μm³ by 5 eV. The sphere's plasmon needs ε₁ near −3.5 and a small ε₂.", "From 0.98 eV to 1.11 eV, ε₁ is negative for one polarisation and positive for another. But to count as hyperbolic it has to be larger in size than ε₂ in both, and no such range is 0.05 eV wide. Within that stretch it comes nearest at 1.04 eV, where ε is −21 + 45i across c and 1.4 + 50i along c."]}, "run_times": {"this_property": ["r²SCAN single point with independent-particle optics (11 atoms, 256 k-points, 128-point k-mesh for the optics, 181 bands, k·p interpolation between the k-points): 2.1 min on 4 vCPUs (AMD EPYC)."]}}